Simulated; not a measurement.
{"formula": "C13H11FO4", "space_group": "P-1", "property": "refractive index and optical absorption", "method": {"name": "r²SCAN+rVV10 by independent particles, moved to HSE06's gap, without excitons, local fields, phonons or spin–orbit coupling", "program": "dft", "known_error": "In our tests on three crystals of molecules or rare-gas atoms the refractive index was 6 to 9% too high, partly because their relaxed cells are denser than the measured ones."}, "notes": ["Local fields, which are strong in a molecule or a molecular ion, would lower the index most along its bonds, and can halve the birefringence, though they hardly changed a carbonate's.", "The onsets rest on HSE06's gap, which is too narrow in such crystals, and leave out excitons, which lower a real edge and so take back much of that error, or reverse it. In our two tests, that gap lay 0.3 and 0.4 eV above the measured edge of absorption.", "The remaining notes are on the crystal's structure and ground state.", "In a crystal of molecules, the gap in r²SCAN+rVV10 was typically 35 to 45% narrower than by G₀W₀ in our tests."], "values": {"refractive_index_at_long_wavelengths": 1.76, "electronic_permittivity": 3.09, "refractive_index_at_589_nm": 1.83, "refractive_index_at_589_nm_by_polarisation": {"at 50° from c": 1.55, "at 43° from c": 1.8, "at 34° from b": 2.09}, "birefringence_at_long_wavelengths": 0.43, "birefringence_at_589_nm": 0.539, "abbe_number": 13, "onset_of_direct_absorption_at_1_per_μm_eV": 3.63, "onset_above_band_gap_eV": 0.01, "onset_of_direct_absorption_at_10_per_μm_eV": 3.63, "direct_absorption_at_589_nm_per_μm": 0, "efficiency_of_an_ideal_solar_cell_0.5_μm_thick_by_direct_absorption_percent": 0.8}, "structure": {"cell": {"a": 5.743, "b": 7.492, "c": 13.391, "alpha": 104.03, "beta": 96.28, "gamma": 100.72}, "sites": [["C", "2i", 0.0121, 0.2463, 0.1297], ["C", "2i", 0.0306, 0.2527, 0.4331], ["C", "2i", 0.0725, 0.9369, 0.349], ["C", "2i", 0.1479, 0.0879, 0.7143], ["C", "2i", 0.156, 0.1104, 0.4248], ["C", "2i", 0.1899, 0.7786, 0.6305], ["C", "2i", 0.21, 0.7935, 0.3468], ["C", "2i", 0.211, 0.6658, 0.1561], ["C", "2i", 0.2815, 0.9512, 0.7044], ["C", "2i", 0.2568, 0.3448, 0.1173], ["C", "2i", 0.2546, 0.6632, 0.2661], ["C", "2i", 0.3677, 0.2272, 0.0362], ["C", "2i", 0.4038, 0.535, 0.2931], ["H", "2i", 0.0655, 0.6635, 0.8123], ["H", "2i", 0.029, 0.1199, 0.1539], ["H", "2i", 0.105, 0.7931, 0.9454], ["H", "2i", 0.1055, 0.3859, 0.4908], ["H", "2i", 0.2487, 0.188, 0.9616], ["H", "2i", 0.2929, 0.6698, 0.6233], ["H", "2i", 0.2942, 0.791, 0.4231], ["H", "2i", 0.3235, 0.1339, 0.477], ["H", "2i", 0.3894, 0.1, 0.0588], ["H", "2i", 0.4524, 0.9785, 0.7549], ["H", "2i", 0.4589, 0.6929, 0.9708], ["O", "2i", 0.1731, 0.8006, 0.1272], ["O", "2i", 0.2426, 0.5139, 0.0858], ["O", "2i", 0.4223, 0.391, 0.2142], ["O", "2i", 0.4861, 0.4427, 0.6207], ["F", "2i", 0.2395, 0.255, 0.7851]], "relaxed_in": "r²SCAN+rVV10", "starting_structure": "a measured one from the Crystallography Open Database"}, "ground_state": {"method": "r²SCAN+rVV10", "program": "dft", "energy_above_hull_meV_per_atom": 239, "magnetic_order": "none"}, "notes_on_the_results": {"notes": ["Every transition is moved up by 0.76 eV, which makes the least direct gap 3.63 eV, as in HSE06. That is also its band gap, to within 0.02 eV.", "The transition across r²SCAN+rVV10's least direct gap, at Γ, is allowed: its Kane energy 2|p|²/m is 1.30 eV, as a mean over polarisations.", "The polarisations' onsets lie close together: their spread, from where one reaches 1 per μm to where all do, is 0.07 eV.", "Up to 11 eV, the mean ε₂, smoothed by 0.1 eV, has 5 peaks, of which the lowest in energy and the most prominent are 5.0 at 3.8 eV, 2.2 at 4.2 eV, 3.3 at 6.2 eV and 1.6 at 7.6 eV.", "The remaining notes are on the crystal's structure and ground state.", "Its volume ends 8% smaller than in the measured structure from which it began. The calculation leaves out thermal and zero-point expansion."]}, "run_times": {"this_property": ["HSE06 single point with band energies (58 atoms, 24 k-points, bands at 6 k-points): 53 s on 32 vCPUs (Intel Xeon).", "r²SCAN+rVV10 single point with independent-particle optics (58 atoms, 30 k-points, 229 bands, k·p interpolation between the k-points): 65 s on 16 vCPUs (AMD EPYC).", "r²SCAN+rVV10 single point with independent-particle optics (58 atoms, 30 k-points, 1 k-point for the optics, 80 empty bands): 31 s on 16 vCPUs (Intel Xeon).", "Together these used 54 vCPU-minutes."]}}